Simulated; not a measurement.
{"formula": "Cs3Mn2SnBr9", "space_group": "P-3m1", "property": "refractive index and optical absorption", "method": {"name": "r²SCAN+U+rVV10 by independent particles, moved to HSE06's gap, without excitons, local fields, phonons or spin–orbit coupling", "program": "dft", "known_error": "We have no test on magnets, and in our tests on 54 other crystals with direct gaps over 1.2 eV, it missed the refractive index measured below the gap by 3% on average."}, "notes": ["In a magnet one shift for all transitions is crude, and those within an ion's own shell, which colour many such crystals, are missing.", "Spin–orbit coupling, which is left out, narrows the band gap by an estimated 0.07 eV, and may move the onsets by as much.", "The onsets share the error of HSE06's gap. We have no test on such magnets, and in our tests on 44 magnetic insulators of 3d metals HSE06 missed the measured gap by 0.7 eV on average.", "The remaining notes are on the crystal's structure and ground state.", "In our tests on five chlorides and bromides, the gap in r²SCAN with a U was up to 1.5 eV too narrow.", "r²SCAN+U+rVV10 can choose the wrong magnetic order, or give one to a crystal that really has none."], "caution": "The crystal's structure or ground state is in some doubt; see the notes after the results.", "values": {"refractive_index_at_long_wavelengths": 1.99, "electronic_permittivity": 3.95, "refractive_index_at_589_nm": 2.08, "birefringence_at_long_wavelengths": 0.002, "birefringence_at_589_nm": 0.003, "abbe_number": 13, "onset_of_direct_absorption_at_1_per_μm_eV": 3.4, "onset_above_band_gap_eV": 0.45, "onset_of_direct_absorption_at_10_per_μm_eV": 3.51, "direct_absorption_at_589_nm_per_μm": 0, "efficiency_of_an_ideal_solar_cell_0.5_μm_thick_by_direct_absorption_percent": 1.4}, "structure": {"cell": {"a": 7.775, "c": 9.558}, "sites": [["Cs", "1a", 0, 0, 0], ["Cs", "2d", "1/3", "2/3", 0.3321], ["Mn", "2d", "1/3", "2/3", 0.8442], ["Sn", "1b", 0, 0, 0.5], ["Br", "3e", 0.5, 0, 0], ["Br", "6i", 0.1738, 0.8262, 0.6783]], "relaxed_in": "r²SCAN+U+rVV10 (U = 1.7 eV on Mn)", "starting_structure": "a calculated one from the Alexandria database"}, "ground_state": {"method": "r²SCAN+U+rVV10", "program": "dft", "energy_above_hull_meV_per_atom": 20, "magnetic_order": "antiferromagnetic"}, "notes_on_the_results": {"notes": ["Every transition is moved up by 0.55 eV, which makes the least direct gap 3.40 eV, as in HSE06. The band gap in HSE06 is 2.95 eV, and without phonons nothing is absorbed between the two.", "The transition across r²SCAN+U+rVV10's least direct gap, at H, is allowed: its Kane energy 2|p|²/m is 1.12 eV, as a mean over polarisations (1.7 across c and 0.00 along c).", "Some polarisation reaches 1 per μm at 3.40 eV, and at 3.49 eV all of them do, a spread of 0.09 eV. By axis, it is first reached at 3.40 eV across c and 3.49 eV along c.", "Up to 10 eV, the mean ε₂, smoothed by 0.1 eV, has 5 peaks, of which the lowest in energy and the most prominent are 2.4 at 3.6 eV, 3.3 at 4.4 eV, 3.8 at 5.1 eV and 4.7 at 8.3 eV.", "Sunlight (AM1.5G) offers 2.2 mA/cm² above the band gap of 2.95 eV, of which a film 500 nm thick on a mirror, with no reflection at its front, absorbs 0.6 by direct transitions. With only the radiative loss of a perfect absorber with that gap, a film's efficiency would be 1.4%. With so indirect a gap a real film also absorbs with a phonon's help, as silicon does, and could be far more efficient.", "The remaining notes are on the crystal's structure and ground state.", "In rougher runs, whose k-points may differ, another magnetic order lies only 1.5 meV per Mn above the one that is given, and has a gap in r²SCAN+U+rVV10 that is about 0.4 eV narrower."]}, "run_times": {"this_property": ["HSE06 single point with band energies (15 atoms, 18 k-points, bands at 4 k-points, spin-polarised): 1.8 min on 16 vCPUs (Intel Xeon).", "PBEsol+U single point (15 atoms, 9 k-points, spin-polarised): 13 s on 4 vCPUs (Intel Xeon).", "HSE06 single point (15 atoms, 18 k-points, spin-polarised): 33 s on 16 vCPUs (Intel Xeon).", "r²SCAN+U+rVV10 single point with independent-particle optics (15 atoms, 100 k-points, 163 bands, k·p interpolation between the k-points, spin-polarised): 88 s on 16 vCPUs (Intel Xeon).", "r²SCAN+U+rVV10 single point with independent-particle optics (15 atoms, 100 k-points, 1 k-point for the optics, 46 empty bands, spin-polarised): 81 s on 16 vCPUs (Intel Xeon).", "Together these used 84 vCPU-minutes."]}}